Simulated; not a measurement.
{"formula": "LaHf2Ni9", "space_group": "R-3m", "property": "relaxed structure and formation energy", "method": {"name": "r²SCAN", "program": "dft", "known_error": "On magnetic metals in our tests, it missed measured formation enthalpies by 0.08 eV per atom and volumes by 2% on average. Its competing phases and elements may have used any of our builds. Put on one zero, their energies agreed within 0.13 meV per atom in nine of ten, but about one magnetic run in fifty ended in another state."}, "notes": ["A learned potential took the relaxation's first steps, and DFT finished it. No distortion of lower symmetry was looked for, except any that an order of spins or orbitals brings, so the crystal may be unstable against one.", "The values with spin–orbit coupling rest on a further run, with no atom moved and the spins started along c. All the others leave it out.", "The hull is built from a list of measured and predicted phases of these elements, in the same method. Most of those were relaxed by a learned potential and then loosely by DFT, which in a few left the potential's cell as it was.", "In our tests the cohesive energies of 22 transition metals missed by 0.4 eV per atom on average, and a compound carries its elements' errors in proportion.", "The states at the Fermi level are averaged over about 0.1 eV.", "A label such as Ni1 counts that element's sites, in the structure's order.", "The formation energy is relative to double hcp La, hcp Hf and ferromagnetic fcc Ni.", "Our list of phases has no other structure of this formula, so none was compared."], "caution": "Some of these results are doubtful; see the notes after them.", "values": {"formation_energy_eV_per_atom": -0.368, "energy_above_hull_meV_per_atom": 54, "cohesive_energy_eV_per_atom": 5.25, "band_gap_eV": 0.0, "states_at_fermi_level_per_eV_per_atom": 0.75, "unenhanced_sommerfeld_coefficient_mJ_per_K2_per_mol_of_atoms": 1.76, "density_g_per_cm3": 10.44, "volume_Å3_per_atom": 13.58, "magnetic_order": "ferromagnetic", "kind_of_order_is_decided_in_this_method": false, "net_moment_μB_per_formula_unit": 0.48, "formation_energy_with_spin_orbit_eV_per_atom": -0.37, "band_gap_with_spin_orbit_eV": 0.0, "dimensions_of_bonding": 3, "is_polar": false, "nearest_neighbours_Å": {"Ni–Ni": 2.36, "Hf–Ni": 2.76, "La–Ni": 2.82}, "neighbours": {"La": "18 Ni (6 at 2.82 and 12 at 3.20 Å) and 2 Hf at 3.35 Å", "Hf": "12 Ni (6 at 2.76, 3 at 2.84 and 3 at 2.88 Å), 3 Hf at 3.06 Å and 1 La at 3.35 Å", "Ni1": "6 Ni at 2.36 Å and 6 Hf at 2.88 Å [icosahedron]", "Ni2": "9 Ni (3 at 2.49, 3 at 2.51 and 3 at 2.82 Å) and 3 La at 2.82 Å", "Ni3": "7 Ni at 2.36 to 2.51 Å, 3 Hf (2 at 2.76 and 1 at 2.84 Å) and 2 La at 3.20 Å [icosahedron]"}, "lowest_mixture_of_other_formulas": [{"formula": "HfNi3", "space_group": "P6_3/mmc", "share_of_atoms": 0.667, "formation_energy_eV_per_atom": -0.501}, {"formula": "La2Ni7", "space_group": "P6_3/mmc", "share_of_atoms": 0.221, "formation_energy_eV_per_atom": -0.257, "structure_is_from": "the Materials Project"}, {"formula": "La7Ni16", "space_group": "I-42m", "share_of_atoms": 0.113, "formation_energy_eV_per_atom": -0.278, "structure_is_from": "the Materials Project"}], "energy_above_that_mixture_meV_per_atom": 54}, "structure": {"cell": {"a": 4.884, "c": 23.662}, "sites": [["La", "3a", 0, 0, 0], ["Hf", "6c", 0, 0, 0.1416], ["Ni", "3b", 0, 0, 0.5], ["Ni", "6c", 0, 0, 0.3334], ["Ni", "18h", 0.164, 0.836, 0.2461]], "relaxed_in": "r²SCAN", "before_relaxation": {"source": "a calculated one from the Alexandria database", "space_group": "R-3m", "cell": {"a": 4.928, "c": 23.883}, "sites": [["La", "3a", 0, 0, 0], ["Hf", "6c", 0, 0, 0.1416], ["Ni", "3b", 0, 0, 0.5], ["Ni", "6c", 0, 0, 0.3334], ["Ni", "18h", 0.1639, 0.8361, 0.246]]}}, "notes_on_the_results": {"notes": ["The magnetic order is undecided, since the lowest states are too close to rank with confidence. DFT often gives a metal weak moments that the real one lacks, so this one's may not be real.", "Its states at the Fermi level have no value with spin–orbit coupling, since the ground state and the further runs with it and without it don't all have the same net moment, which may or may not be the coupling's doing."]}, "run_times": {"relaxation_and_ground_state": ["The learned potential PET-OMat, first guess at the structure, which DFT may not use (12 atoms): 6 s on 4 vCPUs (Intel Xeon).", "r²SCAN single point, 9 runs (12 atoms): from 15 s (64 k-points, spin-polarised) to 58 s (196 k-points, spin-polarised, light settings) on 4 vCPUs (Intel Xeon), summing to 4.4 min.", "r²SCAN single point, 3 runs (12 atoms, spin-polarised): from 11 s (500 k-points) to 36 s (196 k-points, light settings) on 16 vCPUs, summing to 73 s.", "r²SCAN relaxation (12 atoms, 256 k-points, spin-polarised, 5 steps): 18 s on 16 vCPUs (AMD EPYC).", "r²SCAN single point with band energies (12 atoms, 500 k-points, bands at 154 k-points, spin-polarised): 30 s on 16 vCPUs (Intel Xeon).", "r²SCAN single point with density of states (12 atoms, 108 k-points, 864-point k-mesh for the density of states, spin-polarised): 28 s on 16 vCPUs (Intel Xeon).", "r²SCAN+SOC single point with density of states (12 atoms, 108 k-points, 864-point k-mesh for the density of states): 35 s on 16 vCPUs (AMD EPYC).", "Together these used 67 vCPU-minutes."]}}